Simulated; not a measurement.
{"formula": "LaBiV2O8", "space_group": "I-4m2", "property": "refractive index and optical absorption", "method": {"name": "r²SCAN by independent particles, moved to HSE06's gap, without excitons, local fields, phonons or spin–orbit coupling", "program": "dft", "known_error": "In our tests on 54 crystals with direct gaps over 1.2 eV, it missed the refractive index measured below the gap by 3% on average, while Abbe numbers were about a quarter too high, and absorption near the edge was often only half the measured."}, "notes": ["If p, d or f levels of Bi form a band edge, spin–orbit coupling mixes them, which can brighten a weak or forbidden transition, though not one that parity forbids. r²SCAN misplaces the f levels of La, so the transitions from or to them are unreliable.", "The onsets share the error of HSE06's gap. In our tests on 35 oxides of early transition metals to which it gave over 4 eV, HSE06's gap was always wider than the measured one, mostly an edge of absorption, by 1.0 eV on average.", "The remaining notes are on the crystal's structure and ground state.", "With spin–orbit coupling a gap in r²SCAN is usually too narrow, so it needn't be nearer the real one than the gap without."], "caution": "Some of these results are doubtful; see the notes after them.", "values": {"refractive_index_at_long_wavelengths": 2.13, "electronic_permittivity": 4.56, "refractive_index_at_589_nm": 2.2, "refractive_index_at_589_nm_by_polarisation": {"across c": 2.13, "along c": 2.35}, "birefringence_at_long_wavelengths": 0.202, "birefringence_at_589_nm": 0.225, "abbe_number": 23, "onset_of_direct_absorption_at_1_per_μm_eV": 4.71, "onset_above_band_gap_eV": 0.25, "onset_of_direct_absorption_at_10_per_μm_eV": 4.75, "direct_absorption_at_589_nm_per_μm": 0, "efficiency_of_an_ideal_solar_cell_0.5_μm_thick_by_direct_absorption_percent": 0.0}, "structure": {"cell": {"a": 7.389, "c": 6.494}, "sites": [["La", "2a", 0, 0, 0], ["Bi", "2c", 0, 0.5, 0.25], ["V", "2b", 0, 0, 0.5], ["V", "2d", 0, 0.5, 0.75], ["O", "8i", 0.1804, 0, 0.6656], ["O", "8i", 0.323, 0, 0.0799]], "relaxed_in": "r²SCAN", "starting_structure": "a calculated one from the Materials Project"}, "ground_state": {"method": "r²SCAN", "program": "dft", "energy_above_hull_meV_per_atom": 7, "magnetic_order": "none"}, "notes_on_the_results": {"notes": ["Every transition is moved up by 1.05 eV, which makes the least direct gap 4.70 eV, as in HSE06. The band gap in HSE06 is 4.46 eV, and without phonons nothing is absorbed between the two.", "The transition across r²SCAN's least direct gap, at Γ, is weak: its Kane energy 2|p|²/m is 0.01 eV, as a mean over polarisations (0.00 across c and 0.04 along c). The first transition at that point whose mean Kane energy is 1 eV or more lies 1.84 eV higher. But absorption is strong just above that gap, so the transition across the least direct gap doesn't describe the edge.", "The polarisations' onsets lie close together: their spread, from where one reaches 1 per μm to where all do, is 0.02 eV.", "Up to 12 eV, the mean ε₂, smoothed, has 5 peaks, of which the lowest in energy and the most prominent are 5.8 at 5.5 eV, 7.5 at 7.1 eV, 6.9 at 8.1 eV and 6.9 at 8.9 eV.", "Spin–orbit coupling, which is left out, narrows the least direct gap by 0.43 eV, and may move the onsets by as much.", "The remaining notes are on the crystal's structure and ground state.", "Without spin–orbit coupling, a wide gap in r²SCAN of an oxide of Bi is typically within about 10% of the measured edge of absorption."]}, "run_times": {"this_property": ["HSE06 single point with band energies (12 atoms, 3×3×3 k-mesh, bands at 7 k-points): 25 s on 16 vCPUs (AMD EPYC).", "r²SCAN single point with independent-particle optics, 2 runs (12 atoms, 5×5×5 k-mesh): 18 s (1 k-point for the optics, 44 empty bands) and 1.7 min (60 empty bands) on 4 vCPUs (AMD EPYC).", "Together these used 15 vCPU-minutes."]}}